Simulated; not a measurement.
{"formula": "K2TaBr6", "space_group": "P2_1/c", "property": "band gap", "method": {"name": "HSE06, without phonons or spin–orbit coupling", "program": "dft", "known_error": "In our one test on a magnet of a 4d or 5d metal HSE06's gap was about 2 eV wider than the measured one, and in 44 magnetic insulators of 3d metals it missed by 0.7 eV on average."}, "notes": ["The least direct gap is taken within one spin.", "Spin–orbit coupling, which is left out, may change this gap.", "An atomic sphere holds only a third to three quarters of a 4d or 5d ion's spin.", "Coordinates of k are in the reciprocal axes of the conventional cell.", "The remaining notes are on the crystal's structure and ground state.", "The magnetic orders were compared without spin–orbit coupling, which is strong on Ta, and can change which is lowest.", "r²SCAN+rVV10 can choose the wrong magnetic order, or give one to a crystal that really has none."], "structure": {"cell": {"a": 7.334, "b": 7.514, "c": 12.554, "beta": 125.78}, "sites": [["K", "4e", 0.2659, 0.0649, 0.749], ["Ta", "2a", 0, 0, 0], ["Br", "4e", 0.1791, -0.0002, 0.2461], ["Br", "4e", 0.2301, 0.7184, 0.0323], ["Br", "4e", 0.3194, 0.1967, 0.0357]], "relaxed_in": "r²SCAN+rVV10", "starting_structure": "a calculated one from the Open Quantum Materials Database"}, "values": {"band_gap_eV": 1.21, "gap_type": "indirect", "valence_top_at": "zone-boundary point k = (0.5, 0.5, −1)", "conduction_bottom_at": "Γ", "least_direct_gap_eV": 1.33, "least_direct_gap_at": "zone-boundary point k = (0.5, 0.5, −0.5)", "band_gap_with_spin_orbit_eV": null, "sizes_of_the_largest_moments_within_atomic_spheres_μB": {"Ta": 0.61}}, "ground_state": {"method": "r²SCAN+rVV10", "program": "dft", "energy_above_hull_meV_per_atom": 2, "band_gap_eV": 0.33, "band_gap_with_spin_orbit_eV": 0.28, "magnetic_order": "ferromagnetic"}, "notes_on_the_results": {"notes": ["Both edges belong to the majority spin.", "HSE06 with spin–orbit coupling isn't set up here for magnets. The change that the coupling makes in r²SCAN+rVV10 would leave a gap of 1.16 eV, but what it does to this partly filled shell there needn't hold in HSE06."]}, "run_times": {"this_property": ["HSE06 single point with band energies (18 atoms, 18 k-points, bands at 9 k-points, spin-polarised): 62 s on 32 vCPUs (AMD EPYC)."]}}